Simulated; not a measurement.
{"formula": "CeAcSbO2", "space_group": "I4mm", "property": "plasma frequency and Fermi velocity", "method": {"name": "r²SCAN", "program": "The DFT code and BoltzTraP2 26.3.1", "known_error": "In our tests on 28 metals, its plasma frequencies missed the measured ones by 13% in the median and were mostly too high, most of all in the magnets Fe and FeSn, at 1.7 and 2.6 times the measured."}, "notes": ["BoltzTraP2 interpolated the bands from 6497 irreducible k-points. The sums over the Fermi surface are at 300 K, without spin–orbit coupling, averaged over magnetic domains. The plasma frequency is Drude's, unscreened. All electrons are taken to have one mean free path λ, which isn't calculated. Correlations that make electrons heavier are left out.", "These are the figures of the magnetic order that is given, and can change much with that order.", "Where Ce's 4f states lie at the Fermi level, their correlation can make the real velocity and plasma frequency far lower.", "The remaining notes are on the crystal's structure and ground state.", "r²SCAN leaves the 4f electron of trivalent Ce at the Fermi level, which can make an insulator a metal. A partly filled 4f shell has several states in r²SCAN, and a calculation can end in one that is up to 0.1 eV per atom above the lowest.", "Without a U, r²SCAN can turn an insulating oxide or halide with moments into a metal.", "r²SCAN can give a metal moments that are too large, or that the real one lacks, and can choose the wrong order."], "caution": "The crystal's structure or ground state is in some doubt; see the notes after the results.", "values": {"plasma_frequency_eV": 2.39, "rms_fermi_velocity_1e5_m_per_s": 3.09, "resistivity_times_mean_free_path_1e-16_ohm_m2": 33.5, "lowest_plasma_frequency_eV": 0.39, "highest_plasma_frequency_eV": 2.91, "resistivity_times_mean_free_path_along_best_axis_1e-16_ohm_m2": 22.8, "resistivity_times_mean_free_path_along_worst_axis_1e-16_ohm_m2": 620}, "structure": {"cell": {"a": 4.083, "c": 13.68}, "sites": [["Ce", "2a", 0, 0, 0], ["Ac", "2a", 0, 0, 0.3162], ["Sb", "2a", 0, 0, 0.6525], ["O", "4b", 0, 0.5, 0.4179]], "relaxed_in": "r²SCAN", "starting_structure": "a calculated one from the Alexandria database"}, "ground_state": {"method": "r²SCAN", "program": "dft", "energy_above_hull_meV_per_atom": 9, "magnetic_order": "antiferromagnetic"}, "notes_on_the_results": {"notes": ["The plasma frequency is 2.91 eV in the ab plane and 0.39 along c, with a root mean square of 2.39. On their own k-mesh, these sums have 0.52 states per eV and atom at the Fermi level.", "The resistivity times λ is 22.8 × 10⁻¹⁶ Ω m² in the ab plane and 620 along c, with a harmonic mean of 33.5.", "The remaining notes are on the crystal's structure and ground state.", "In its magnetic order, a distortion strains the crystal by up to 0.4%, which is averaged out in the structure that is given."]}, "run_times": {"this_property": ["r²SCAN single point with band energies, 17 runs (10 atoms, 400 k-points, spin-polarised): from 2.9 min (bands at 111 k-points) to 9.3 min (bands at 928 k-points) on 16 vCPUs, summing to 1.7 h.", "BoltzTraP2, band interpolation and Boltzmann transport, 4 runs (10 atoms, 10 bands): from 4 s (111 irreducible k-points) to 23 s (2,018 irreducible k-points) on 4 vCPUs (AMD EPYC), summing to 39 s.", "BoltzTraP2, band interpolation and Boltzmann transport (10 atoms, 10 bands, 6,497 irreducible k-points): 2.1 min on 32 vCPUs (AMD EPYC).", "Together these used 28 vCPU-hours."]}}